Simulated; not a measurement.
{"formula": "K4Y3PaTe8", "space_group": "R-3m", "property": "relaxed structure and formation energy", "method": {"name": "r²SCAN+rVV10", "program": "dft", "known_error": "On compounds of Pa to Cm in our tests, with or without rVV10, it missed over 50 measured formation enthalpies by 0.07 to 0.08 eV per atom and 147 volumes by 2.2% on average. Its competing phases and elements may have used any of our builds. Put on one zero, their energies agreed within 0.13 meV per atom in nine of ten, but about one magnetic run in fifty ended in another state."}, "notes": ["A learned potential took the relaxation's first steps, and DFT finished it. No distortion of lower symmetry was looked for, except any that an order of spins or orbitals brings, so the crystal may be unstable against one.", "The values with spin–orbit coupling rest on a further run, with no atom moved and the spins started along c. All the others leave it out. With Pa to Cm we haven't tested the coupling's effect on the formation energy against measurement, and it can differ much between functionals and between programs.", "The hull is built from a list of measured and predicted phases of these elements, in the same method. Most of those were relaxed by a learned potential and then loosely by DFT, which in a few left the potential's cell as it was.", "In our tests the cohesive energies of 22 transition metals missed by 0.4 eV per atom on average, and a compound carries its elements' errors in proportion.", "In our tests the cohesive energies of Th to Cm missed by up to 1 eV per atom.", "The states at the Fermi level are averaged over about 0.1 eV.", "A label such as K1 counts that element's sites, in the structure's order.", "The formation energy is relative to bcc K, hcp Y (ferromagnetic in r²SCAN+rVV10, unlike the real metal; the moments lower that metal by about 40 meV per Y atom), tetragonal Pa and trigonal Te.", "Our list of phases has no other structure of this formula, so none was compared.", "Few compounds of Pa have been made, so a missing competing phase is likelier than usual.", "A partly filled 5f shell has several states in r²SCAN, and a calculation can end in one that is up to 0.1 eV per atom above the lowest, with another gap and another ranking of the magnetic orders. In our tests, r²SCAN's volumes for metals with moments on uranium, plutonium or americium ran from 6% too small to 15% too large.", "Protactinium has no stable isotope, so this crystal is radioactive.", "r²SCAN+rVV10 can give a metal moments that are too large, or that the real one lacks, and can choose the wrong order."], "caution": "Some of these results are doubtful; see the notes after them.", "structure": {"cell": {"a": 8.956, "c": 24.349}, "sites": [["K", "3a", 0, 0, 0], ["K", "9e", 0.5, 0, 0], ["Y", "9d", 0.5, 0, 0.5], ["Pa", "3b", 0, 0, 0.5], ["Te", "6c", 0, 0, 0.2373], ["Te", "18h", 0.1647, 0.8353, 0.0951]], "relaxed_in": "r²SCAN+rVV10", "before_relaxation": {"source": "a calculated one from the Alexandria database", "space_group": "R-3m", "cell": {"a": 8.968, "c": 24.882}, "sites": [["K", "3a", 0, 0, 0], ["K", "9e", 0.5, 0, 0], ["Y", "9d", 0.5, 0, 0.5], ["Pa", "3b", 0, 0, 0.5], ["Te", "6c", 0, 0, 0.2364], ["Te", "18h", 0.166, 0.834, 0.0962]]}}, "values": {"formation_energy_eV_per_atom": -1.524, "energy_above_hull_meV_per_atom": 16, "cohesive_energy_eV_per_atom": 4.25, "band_gap_eV": 0.0, "states_at_fermi_level_per_eV_per_atom": 0.34, "unenhanced_sommerfeld_coefficient_mJ_per_K2_per_mol_of_atoms": 0.81, "density_g_per_cm3": 4.93, "volume_Å3_per_atom": 35.24, "magnetic_order": "antiferromagnetic", "kind_of_order_is_decided_in_this_method": false, "net_moment_μB_per_formula_unit": 0.0, "formation_energy_with_spin_orbit_eV_per_atom": -1.514, "band_gap_with_spin_orbit_eV": 0.0, "states_at_fermi_level_with_spin_orbit_per_eV_per_atom": 0.4, "dimensions_of_bonding": 3, "is_polar": false, "nearest_neighbours_Å": {"Y–Te": 3.1, "Pa–Te": 3.14, "K–Te": 3.45}, "neighbours": {"K1": "6 Te at 3.45 Å [KTe₆ octahedron, angles 80 to 100°]", "K2": "6 Te (4 at 3.48 and 2 at 3.49 Å) [KTe₆ octahedron, angles 80 to 100°]", "Y": "6 Te (2 at 3.10 and 4 at 3.11 Å) [YTe₆ octahedron]", "Pa": "6 Te at 3.14 Å [PaTe₆ octahedron]", "Te1": "3 Y at 3.10 Å and 3 K at 3.49 Å", "Te2": "2 Y at 3.11 Å, 1 Pa at 3.14 Å and 3 K (1 at 3.45 and 2 at 3.48 Å)"}, "lowest_mixture_of_other_formulas": [{"formula": "KYTe2", "space_group": "R-3m", "share_of_atoms": 0.75, "formation_energy_eV_per_atom": -1.666, "structure_is_from": "the Materials Project"}, {"formula": "K2PaTe3", "space_group": "C2/m", "share_of_atoms": 0.188, "formation_energy_eV_per_atom": -1.274, "structure_is_by_analogy": true}, {"formula": "Pa7Te12", "space_group": "P-6", "share_of_atoms": 0.046, "formation_energy_eV_per_atom": -1.039, "structure_is_by_analogy": true}, {"formula": "Pa7Te", "space_group": "Fm-3m", "share_of_atoms": 0.016, "formation_energy_eV_per_atom": -0.245, "structure_is_from": "Alexandria"}], "energy_above_that_mixture_meV_per_atom": 16}, "notes_on_the_results": {"notes": ["Through its 6 Te, Y shares edges with 4 Y and 2 Pa. Through its 6 Te, Pa shares edges with 6 Y. That count leaves out K.", "The moments on protactinium are the spins alone, without the orbital moment, which opposes the spin and is usually as large or larger. The real moments on protactinium, and their order, may be quite different, and in many such metals they vanish.", "The magnetic order is undecided, since the states that were compared may fill their orbitals differently.", "Its Fermi level lies about 0.4 eV above a gap of about 1.4 eV, with 4 electrons between them for every 32 atoms. DFT can miss strong correlation in the 5f bands of protactinium, so the real states at the Fermi level may be quite different."]}, "run_times": {"relaxation_and_ground_state": ["The learned potential PET-MAD, first guess at the structure, which DFT may not use (16 atoms): 10 s on 4 vCPUs (Intel Xeon).", "r²SCAN+rVV10 single point (16 atoms, 16 k-points, spin-polarised): 2.5 min on 4 vCPUs (Intel Xeon).", "r²SCAN+rVV10 single point, 5 runs (spin-polarised, light settings): from 27 s (16 atoms, 50 k-points) to 63 s (32 atoms, 49 k-points) on 16 vCPUs (Intel Xeon), summing to 3.1 min.", "r²SCAN+rVV10 relaxation, 2 runs (16 atoms, spin-polarised): 2.3 min (108 k-points, 7 steps) and 5.1 min (432 k-points, 2 steps) on 16 vCPUs.", "r²SCAN+rVV10 single point, 11 runs (light settings): from 12 s (16 atoms, 108 k-points) to 3.0 min (32 atoms, 54 k-points, spin-polarised) on 16 vCPUs (Intel Xeon), summing to 14 min.", "r²SCAN+rVV10 relaxation, 6 runs (spin-polarised): from 2.0 min (16 atoms, 72 k-points, 5 steps) to 12 min (32 atoms, 200 k-points, 4 steps) on 16 vCPUs (Intel Xeon), summing to 35 min.", "r²SCAN+rVV10 single point with band energies (32 atoms, 96 k-points, bands at 100 k-points, spin-polarised): 7.8 min on 16 vCPUs (Intel Xeon).", "r²SCAN+rVV10 single point with density of states (32 atoms, 18 k-points, 144-point k-mesh for the density of states, spin-polarised): 2.8 min on 16 vCPUs (Intel Xeon).", "r²SCAN+rVV10+SOC single point with density of states (32 atoms, 18 k-points, 144-point k-mesh for the density of states): 9.3 min on 16 vCPUs (Intel Xeon).", "Together these used 21 vCPU-hours."]}}